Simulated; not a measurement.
{"formula": "Sc2MnAg", "space_group": "P4/mmm", "property": "magnetic moments under pressure", "method": {"name": "r²SCAN, from cells of slightly less and more volume with the shape and atoms relaxed, at 0 K", "program": "dft", "known_error": "In our tests of r²SCAN on three strongly magnetic metals, the net moment's fall with pressure was within 12% of the measured one in two of them, but three times too small in YFe₂, and in 29 crystals whose d ln m/d ln V was 1 or more, another meta-GGA found no magnetic order in half, and typically differed by a factor of two in the rest."}, "notes": ["The remaining notes are on the crystal's structure and ground state.", "r²SCAN can give a metal moments that are too large, or that the real one lacks, and can choose the wrong order."], "caution": "The crystal's structure or ground state is in some doubt; see the notes after the results.", "structure": {"cell": {"a": 3.451, "c": 6.593}, "sites": [["Sc", "2g", 0, 0, 0.2426], ["Mn", "1c", 0.5, 0.5, 0], ["Ag", "1d", 0.5, 0.5, 0.5]], "relaxed_in": "r²SCAN", "starting_structure": "a calculated one from the Alexandria database"}, "values": {"log_moment_slope_with_log_volume": 0.49, "hydrostatic_bulk_modulus_GPa": 73.4}, "ground_state": {"method": "r²SCAN", "program": "dft", "energy_above_hull_meV_per_atom": 34, "magnetic_order": "ferromagnetic"}, "notes_on_the_results": {"notes": ["With 2% less and more volume (steps of 0.02 in ln V), and the shape and atoms relaxed, in the same magnetic order, the pressure changes by +1.52 and −1.41 GPa, which is a bulk modulus of 73.4 GPa. Each 1% of volume changes a by 0.33% and c by 0.33%.", "The integral of the spin density's size, which is 1.24 μB per atom, changes by −1.01% when squeezed and by +0.95% when stretched, so d ln m/d ln V is 0.49. The net moment changes by −0.062 and +0.058 μB per formula unit.", "The remaining notes are on the crystal's structure and ground state.", "The crystal's relaxation moved far from the starting structure."]}, "run_times": {"this_property": ["r²SCAN relaxation in a fixed cell, 7 runs (4 atoms, 2,700 k-points, spin-polarised): from 9 s (1 step) to 28 s (3 steps) on 16 vCPUs (Intel Xeon), summing to 2.4 min."]}}